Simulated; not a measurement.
{"formula": "CsRbTlBr3", "space_group": "P2_1/m", "property": "band gap", "method": {"name": "HSE06, without phonons or spin–orbit coupling, but for the values that name the coupling", "program": "dft", "known_error": "In our tests on ten halides of Tl or Pb, HSE06 without spin–orbit coupling missed the measured gap by 0.3 eV on average, either way."}, "notes": ["HSE06's band edges were sought on its k-mesh, at points where the ground state's bands lie at or near their edges, and where its own levels pointed to a narrower gap. So a place that symmetry doesn't fix is usually taken from those bands, and is only rough.", "The change that spin–orbit coupling makes to the gap is from HSE06 made self-consistent with it.", "In our tests on five halides of Tl or Pb, HSE06's gap with the coupling was 0.4 to 1.0 eV narrower than the measured one.", "Coordinates of k are in the reciprocal axes of the conventional cell."], "structure": {"cell": {"a": 8.508, "b": 4.683, "c": 12.646, "beta": 103.1}, "sites": [["Cs", "2e", 0.1547, 0.25, 0.194], ["Rb", "2e", 0.7351, 0.25, 0.4476], ["Tl", "2e", 0.3702, 0.25, 0.8619], ["Br", "2e", 0.0576, 0.25, 0.6673], ["Br", "2e", 0.5492, 0.25, 0.6586], ["Br", "2e", 0.7621, 0.25, 0.0095]], "relaxed_in": "r²SCAN+rVV10", "starting_structure": "a calculated one from the Alexandria database"}, "values": {"band_gap_eV": 4.08, "gap_type": "indirect", "valence_top_at": "zone-boundary point k = (0.5, 0, −0.5)", "conduction_bottom_at": "near k = (0.46, 0.48, −0.56)", "least_direct_gap_eV": 4.19, "least_direct_gap_at": "near k = (0.33, 0.47, −0.44)", "band_gap_with_spin_orbit_eV": 3.9, "least_direct_gap_with_spin_orbit_eV": 4.0}, "ground_state": {"method": "r²SCAN+rVV10", "program": "dft", "energy_above_hull_meV_per_atom": 45, "band_gap_eV": 3.47, "band_gap_with_spin_orbit_eV": 3.29, "magnetic_order": "none"}, "run_times": {"this_property": ["HSE06 single point with band energies, 2 runs (12 atoms): 7 s (8 k-points, bands at 4 k-points) and 21 s (12 k-points, bands at 11 k-points) on 16 vCPUs.", "HSE06+SOC single point with band energies (12 atoms, 8 k-points, bands at 4 k-points): 2.1 min on 16 vCPUs (Intel Xeon).", "Together these used 42 vCPU-minutes."]}}